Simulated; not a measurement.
{"formula": "CaLa2Ga3", "space_group": "P4/mmm", "property": "electric field gradients and quadrupole couplings", "method": {"name": "r²SCAN", "program": "dft", "known_error": "In our tests on 74 crystals, 83 quadrupole couplings of various elements lay typically 10% from the measured ones, and within 25% four times in five, though small ones can be far off."}, "notes": ["The gradients are for atoms at rest. Vzz is the tensor's principal value of largest size. A coupling is the size of eQVzz/h, for the isotope's tabulated quadrupole moment Q (Stone, IAEA, INDC(NDS)-0833, 2021). A site's number counts its element's sites in the structure's order."], "caution": "Some of these results are doubtful; see the notes after them.", "values": {"sites": {"Ca": {"Vzz_1e21_V_per_m2": 0.18, "asymmetry": 0.0, "isotope": "43Ca", "quadrupole_coupling_size_MHz": 0.177, "highest_NQR_line_MHz": 0.038}, "La": {"Vzz_1e21_V_per_m2": -3.18, "asymmetry": 0.0, "isotope": "139La", "quadrupole_coupling_size_MHz": 15.8, "highest_NQR_line_MHz": 3.39}, "Ga1": {"Vzz_1e21_V_per_m2": -2.97, "asymmetry": 0.0, "Vzz_axis": "along c", "isotope": "69Ga", "quadrupole_coupling_size_MHz": 12.3, "highest_NQR_line_MHz": 6.14}, "Ga2": {"Vzz_1e21_V_per_m2": -0.46, "asymmetry": 0.0, "Vzz_axis": "along c (towards a neighbouring Ga)", "isotope": "69Ga", "quadrupole_coupling_size_MHz": 1.89, "highest_NQR_line_MHz": 0.943}}}, "structure": {"cell": {"a": 3.692, "c": 11.455}, "sites": [["Ca", "1a", 0, 0, 0], ["La", "2g", 0, 0, 0.3264], ["Ga", "1d", 0.5, 0.5, 0.5], ["Ga", "2h", 0.5, 0.5, 0.153]], "relaxed_in": "r²SCAN", "starting_structure": "a calculated one from the Alexandria database"}, "ground_state": {"method": "r²SCAN", "program": "dft", "energy_above_hull_meV_per_atom": 103, "magnetic_order": "none"}, "notes_on_the_results": {"notes": ["At Ga2, a coarser mesh of k-points changes the gradient by 11%.", "By Löwdin's projections, Ga1's p orbital along the axis of Vzz holds 0.76 electrons, and the two across it 0.69 each on average; Ga2's p orbital along the axis of Vzz holds 0.74 electrons, and the two across it 0.74 each on average. These counts move charge from anions to cations, so they compare only between sites with like neighbours, and to about 0.03 electron. In our tests an imbalance of under 0.2 electron followed the gradient poorly.", "At Ca and La, a coarser mesh of k-points may change the gradient by up to a quarter, or by 0.04 × 10²¹ V/m² where it is small."]}, "run_times": {"this_property": ["r²SCAN single point with electric field gradients (6 atoms, 2,420 k-points): 10 s on 16 vCPUs (AMD EPYC).", "r²SCAN single point with electric field gradients (6 atoms, 1,152 k-points): 26 s on 4 vCPUs (AMD EPYC).", "r²SCAN single point (6 atoms, 588 k-points): 18 s on 4 vCPUs (AMD EPYC).", "Together these used 5.6 vCPU-minutes."]}}